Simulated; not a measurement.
{"property": "XPS core-level shifts at a defect", "host": "zinc-blende GaAs", "formula": "GaAs", "space_group": "F-43m", "defect": "As on a site of Ga next to N on a site of As", "symbol": "As_Ga–N_As(0)", "charge": 0, "series": ["Core-level shifts of N in zinc-blende GaAs", "Core-level shifts of the host's atoms around a guest on a site of As next to As on a site of Ga in zinc-blende GaAs"], "method": "Every value is calculated by DFT, and not measured, in the plane-wave PAW program VASP 6.6.1. The cell has 216 sites, on a lattice from r²SCAN in our DFT code, with one mean-value k-point, a cutoff of 410 eV, a finer grid for the density than usual and the PAW files As_GW, Ga_GW and N. The Ga that gets a hole has Ga_d_GW instead, whose d shell is in the valence, both with the hole and without, but not in the relaxation or the table of atoms. The start is the lowest state of this charge in an earlier search of many sites, shapes and spins, in r²SCAN and HSE06. Its relaxation is in the meta-GGA r²SCAN, as a closed shell. That state's bonds, charges and core levels are used to choose at most three atoms, within 5.5 Å of the defect. On that structure, r²SCAN, the screened hybrid HSE06 and the GGA PBEsol give each one's binding energy as the difference of two total energies (ΔSCF), without and with a whole core hole. Its electron leaves the cell, the valence electrons relax, and the atoms and the other core electrons are held. The hole has no spin, and there is no spin–orbit coupling. Such an energy holds a constant of the PAW file, so only its shift is given, from a reference in the same supercell. Our own code aligns each cell with the perfect one by its far atoms' core levels, and takes out the potential of a charged defect's images, as Kumagai and Oba's point charges (Phys. Rev. B 89, 195205) in the crystal's calculated static permittivity. Bader charges are from critic2, with the smooth valence density summed in the whole density's basins, so they can differ from all-electron ones. The warm-ups start from neutral atoms' density, which in a charged cell draws a harmless warning from VASP's mixer (BRMIX).", "definitions": "A positive shift is to a higher binding energy. It's that between two peaks of one sample, with one Fermi level, in the limit of few defects. A defect that moves the Fermi level also moves all the peaks together, which isn't counted. A charged defect's own potential is counted, with no screening by free carriers or by a nearby defect of the other sign. The initial-state part is from the Kohn–Sham core level in the ground state, and the screening part is the rest, which is negative where the electrons screen the hole better than at the reference. The final state is the one that an SCF with a closed shell reached, and there are no satellites, widths or intensities. Few atoms lie beside a dilute defect, so a shift doesn't show that its peak could be seen. A small v is a vacancy.", "lab_check": "This method missed its lab check, whose mark was a mean miss of 25%. On 36 shifts of a host's atom with one or two known bonds changed, r²SCAN's mean miss was 0.63 eV, or 56% of the measured shifts' mean size (59% in HSE06 and 52% in PBEsol). Of the 34 that were measured at 0.3 eV or more, it gave 33 the right sign and 1 almost no shift, but it gave the smaller shift of Si–H in silicon the wrong sign. All are lines of O, C, Si, Ge or As, so no metal's line was checked, and none was measured at a lone defect in a bulk crystal. They are of the same bond at a surface, at an interface or in a film, where its strain, screening and charge differ. Our shift was too large in 13 of the 14 where our defect was charged (mostly O–H), and too small in 15 of the 22 where it was neutral. On 6 shifts between two forms of a guest, mostly in heavily doped or implanted samples, r²SCAN's mean miss was 2.55 eV (89%), with every sign right. Most of that miss is from two shifts in SiO₂ between forms of opposite charge, which it made about 2.5 times too large.", "known_error": "In our tests in r²SCAN, a cell about twice as large moved 35 shifts at 16 charged defects by a mean 0.02 eV (1.5% of their mean size) and at most 0.08, and 12 shifts at 6 neutral ones by a mean 0.04 eV (6%) and at most 0.15, at a deep defect in silicon. A cutoff of 600 eV with harder PAW files for the light elements moved 20 shifts by a mean 0.01 eV (0.7%). Like atoms' core levels in the perfect cells differ by up to 0.04 eV, and mostly by under 0.01, so a shift of under 0.1 eV means little. Searching 61 defects again, with three times the random moves, found a lower state at 7 of their 183 stable charges (4%).", "notes": ["With one k-point, atoms that should be alike beside a deep defect in silicon can differ in their places and shifts, and the most shifted of them is the one given. This host's narrow gap probably gives it the same error.", "This PAW file for As freezes the shallow 3d shell that holds the hole, which can put its shifts off, above all beside O or F. "], "lines": [{"line": "N 1s", "atom": "N1", "which": "the defect's own N", "neighbours_in_r²SCAN": "3 Ga at 1.92 to 1.93 Å", "Bader_charge_in_r²SCAN_e": -1.34, "against": "the line of N_As(0) in the same crystal", "shift_eV": {"r²SCAN": -1.37, "HSE06": -1.44, "PBEsol": -1.24}, "agreement_between_methods": "The three methods agree on the sign. They span 0.20 eV, or 15% of their mean size.", "parts_in_r²SCAN_eV": {"initial_state": -1.49, "screening": 0.12}, "alignment_and_images_included_in_r²SCAN_eV": 0.01, "reference_sites_in_r²SCAN": [{"neighbours": "4 Ga at 2.07 Å", "Bader_charge_e": -1.34}]}, {"line": "As 3d", "atom": "As2", "which": "part of the defect itself, on no site of As's own or sharing one", "neighbours_in_r²SCAN": "3 As at 2.49 Å and 1 N at 3.00 Å", "Bader_charge_in_r²SCAN_e": 0.18, "against": "the line of As in the perfect crystal", "note": "With the hole the far atoms feel only part of the charge that they do of a hole in the perfect crystal (70% in PBEsol). So some charge may have fallen towards that hole, or another final state may lie close by, and this shift is less sure.", "shift_eV": {"r²SCAN": 1.01, "HSE06": 1.05, "PBEsol": 0.87}, "agreement_between_methods": "The three methods agree on the sign. They span 0.18 eV, or 18% of their mean size.", "parts_in_r²SCAN_eV": {"initial_state": 1.07, "screening": -0.06}, "alignment_and_images_included_in_r²SCAN_eV": -0.03, "reference_sites_in_r²SCAN": [{"neighbours": "4 Ga at 2.45 Å", "Bader_charge_e": -0.67}]}, {"line": "Ga 2p", "atom": "Ga5", "which": "the Ga whose bonds the defect changes most, or one of several such, which is on or near a site of its own, 1.9 Å from the nearest part of the defect", "neighbours_in_r²SCAN": "1 N at 1.93 Å and 3 As at 2.46 to 2.53 Å", "Bader_charge_in_r²SCAN_e": 0.94, "against": "the line of Ga in the perfect crystal", "shift_eV": {"r²SCAN": -0.11, "HSE06": -0.11, "PBEsol": -0.09}, "agreement_between_methods": "The three methods don't settle the sign, as at least one is within 0.1 eV of zero. They span 0.02 eV, or 19% of their mean size.", "parts_in_r²SCAN_eV": {"initial_state": -0.24, "screening": 0.13}, "alignment_and_images_included_in_r²SCAN_eV": -0.03, "reference_sites_in_r²SCAN": [{"neighbours": "4 As at 2.45 Å", "Bader_charge_e": 0.67}]}], "structure_in_r²SCAN": {"shape": "One N lies 0.63 Å from a 4-fold site of As, with 3 Ga at 1.92 to 1.93 Å. One As lies on a 4-fold site of Ga, with 3 As at 2.49 Å and 1 N at 3.00 Å. Those two atoms are 3.00 Å apart.", "largest_force_eV_per_Å": 0.03, "triplet_above_the_closed_shell_at_this_structure_and_k_point_eV": 1.52, "nearest_and_most_shifted_atoms": {"columns": "atom, x, y and z (Å from the defect's middle), Bader charge (e), and initial-state shift (eV; As 3d, Ga 2p and N 1s) from its own site in the perfect crystal, or for one of the defect's own atoms from its reference. The initial-state shifts of Ga are rough here, with the d shell frozen, which has moved them by up to 0.6 eV, or more than their size", "rows": ["N1 0.863 0.870 0.863 -1.34 -1.49", "As2 -0.863 -0.870 -0.863 +0.18 +1.07", "Ga3 1.790 1.794 -0.546 +0.94 -0.21", "Ga4 -0.545 1.794 1.791 +0.94 -0.21", "Ga5 1.788 -0.543 1.789 +0.94 -0.20", "As6 0.403 -2.382 -2.385 -0.50 +0.42", "As7 -2.385 -2.383 0.403 -0.50 +0.42", "As8 -2.378 0.406 -2.378 -0.51 +0.42", "As9 3.353 3.356 0.537 -0.67 -0.17", "As10 0.538 3.356 3.353 -0.67 -0.17", "As11 3.353 0.539 3.353 -0.67 -0.18", "As12 -2.207 3.227 0.523 -0.67 -0.02", "As13 3.221 0.522 -2.206 -0.67 -0.01", "As14 0.523 3.228 -2.208 -0.67 -0.02", "As15 -2.206 0.521 3.221 -0.67 -0.01", "As16 3.222 -2.203 0.518 -0.67 -0.02"]}, "references": {"N_As(0)": "One N lies on a 4-fold site of As, with 4 Ga at 2.07 Å."}, "primitive_cell_Å": ["2.8340 -2.8341 0.0000", "-2.8340 0.0000 -2.8340", "2.8340 2.8341 0.0000"], "supercell_matrix": [[3, 6, 3], [3, 0, 3], [3, 0, -3]], "nearest_image_Å": 17}, "run_times": ["r²SCAN relaxation in VASP, with core levels and a triplet's single point, 2 runs (216 atoms): 1,312 to 2,160 s each on 16 vCPUs (AMD EPYC, Intel Xeon).", "r²SCAN relaxation of the perfect cell in VASP, with core levels (216 atoms): 655 s on 16 vCPUs (AMD EPYC).", "r²SCAN single point in VASP, and its Bader charges in critic2, 3 runs (216 atoms): 976 to 1,237 s each on 16 vCPUs (AMD EPYC, Intel Xeon).", "r²SCAN single points without a core hole and with each, in VASP, from a semilocal warm-up, 5 runs (216 atoms): 730 to 1,687 s each on 16 vCPUs (AMD EPYC, Intel Xeon).", "HSE06 single point without a core hole, in VASP, from a semilocal warm-up, 5 runs (216 atoms): 1,531 to 3,591 s each on 16 vCPUs (AMD EPYC).", "HSE06 single point with a core hole, in VASP, from a semilocal warm-up, 6 runs (216 atoms): 1,613 to 3,195 s each on 16 vCPUs (AMD EPYC, Intel Xeon).", "PBEsol single points without a core hole and with each, in VASP, from a semilocal warm-up, 5 runs (216 atoms): 497 to 1,177 s each on 16 vCPUs (AMD EPYC).", "PBEsol single point without a core hole, in VASP, from a semilocal warm-up (216 atoms): 140 s on 16 vCPUs (Intel Xeon)."]}